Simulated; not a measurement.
{"formula": "YScB4", "space_group": "Immm", "property": "relaxed structure and formation energy", "method": {"name": "r²SCAN", "program": "dft", "known_error": "On alloys and other crystals with few anions or none in our tests, it missed measured formation enthalpies by 0.05 eV per atom and volumes by 1.5% on average. Its competing phases and elements may have used any of our builds. Put on one zero, their energies agreed within 0.13 meV per atom in nine of ten, but about one magnetic run in fifty ended in another state."}, "notes": ["A learned potential took the relaxation's first steps, and DFT finished it. No distortion of lower symmetry was looked for, except any that an order of spins or orbitals brings, so the crystal may be unstable against one.", "The hull is built from a list of measured and predicted phases of these elements, in the same method. Most of those were relaxed by a learned potential and then loosely by DFT, which in a few left the potential's cell as it was.", "In our tests the cohesive energies of 22 transition metals missed by 0.4 eV per atom on average, and a compound carries its elements' errors in proportion.", "The states at the Fermi level are averaged over about 0.1 eV."], "caution": "Some of these results are doubtful; see the notes after them.", "structure": {"cell": {"a": 3.223, "b": 5.582, "c": 7.435}, "sites": [["Y", "2a", 0, 0, 0], ["Sc", "2c", 0.5, 0.5, 0], ["B", "8l", 0, 0.3337, 0.2482]], "relaxed_in": "r²SCAN", "before_relaxation": {"source": "a calculated one from the Alexandria database", "space_group": "Immm", "cell": {"a": 3.224, "b": 5.579, "c": 7.443}, "sites": [["Y", "2a", 0, 0, 0], ["Sc", "2c", 0.5, 0.5, 0], ["B", "8l", 0, 0.3336, 0.2481]]}}, "values": {"formation_energy_eV_per_atom": -0.724, "energy_above_hull_meV_per_atom": 42, "cohesive_energy_eV_per_atom": 6.21, "band_gap_eV": 0.0, "states_at_fermi_level_per_eV_per_atom": 0.29, "unenhanced_sommerfeld_coefficient_mJ_per_K2_per_mol_of_atoms": 0.69, "density_g_per_cm3": 4.4, "volume_Å3_per_atom": 11.15, "magnetic_order": "none", "dimensions_of_bonding": 3, "is_polar": false, "nearest_neighbours_Å": {"B–B": 1.86, "Sc–B": 2.62, "Y–B": 2.62}, "neighbours": {"Y": "12 B (4 at 2.62 and 8 at 2.64 Å), 4 Sc at 3.22 Å and 2 Y at 3.22 Å", "Sc": "12 B (8 at 2.62 and 4 at 2.64 Å), 4 Y at 3.22 Å and 2 Sc at 3.22 Å", "B": "3 B at 1.86 Å, 3 Sc (2 at 2.62 and 1 at 2.64 Å) and 3 Y (1 at 2.62 and 2 at 2.64 Å)"}, "lowest_mixture_of_other_formulas": [{"formula": "ScB2", "space_group": "P6/mmm", "share_of_atoms": 0.5, "formation_energy_eV_per_atom": -0.903, "structure_is_from": "the Materials Project"}, {"formula": "YB2", "space_group": "P6/mmm", "share_of_atoms": 0.5, "formation_energy_eV_per_atom": -0.629, "structure_is_from": "the Materials Project"}], "energy_above_that_mixture_meV_per_atom": 42}, "notes_on_the_results": {"notes": ["The formation energy is relative to hcp Y (ferromagnetic in r²SCAN, unlike the real metal; the moments lower that metal by about 40 meV per Y atom), hcp Sc (ferromagnetic in r²SCAN, unlike the real metal; the moments lower that metal by about 40 meV per Sc atom) and α-rhombohedral B.", "Another structure of this formula, one from OQMD in space group P6/mmm, lies 28 meV per atom below the crystal. That structure has a formation energy of −0.752 eV per atom and 11.1 Å³ per atom, and is listed with 6 atoms in its primitive cell. On its own mesh of k-points, that structure's gap is zero in r²SCAN.", "No lower state came from starting with parallel or opposed spins."]}, "run_times": {"relaxation_and_ground_state": ["The learned potential PET-MAD, first guess at the structure, which DFT may not use (6 atoms): 10 s on 4 vCPUs (AMD EPYC).", "r²SCAN single point, 8 runs: from 4 s (6 atoms, 540 k-points, light settings) to 16 s (12 atoms, 270 k-points, spin-polarised, light settings) on 4 vCPUs (Intel Xeon), summing to 79 s.", "r²SCAN single point, 3 runs (12 atoms, 288 k-points, spin-polarised, light settings): 5 to 30 s each on 16 vCPUs, summing to 55 s.", "r²SCAN relaxation (6 atoms, 576 k-points, 5 steps): 18 s on 4 vCPUs (Intel Xeon).", "r²SCAN relaxation (6 atoms, 1,215 k-points, 4 steps): 13 s on 16 vCPUs (Intel Xeon).", "r²SCAN single point with band energies (6 atoms, 720 k-points, bands at 450 k-points): 7 s on 4 vCPUs (Intel Xeon).", "Together these used 26 vCPU-minutes."]}}